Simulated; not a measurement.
{"formula": "TiFe12", "space_group": "I4/mmm", "property": "electric field gradients and quadrupole couplings", "method": {"name": "r²SCAN", "program": "dft", "known_error": "In our tests on 74 crystals, none a known magnet or with a U, 83 quadrupole couplings lay typically 10% from the measured ones, but small ones can be far off, and in four salts with nearly degenerate d orbitals Fe's Mössbauer splittings were mostly 1.6 to 3 times too large."}, "notes": ["The gradients are for atoms at rest. Vzz is the tensor's principal value of largest size. A coupling is the size of eQVzz/h, for the isotope's tabulated quadrupole moment Q (Stone, IAEA, INDC(NDS)-0833, 2021). A site's number counts its element's sites in the structure's order.", "The gradients are those of the magnetic state, whose order, uneven filling of the orbitals or slight distortion can give a site a gradient or an asymmetry that the structure's symmetry forbids. Where it makes a site's atoms differ, the largest is given. An NQR line leaves out the hyperfine field of that order, which would split it.", "The remaining notes are on the crystal's structure and ground state.", "r²SCAN puts the magnetic metals Cr, Fe and Co too low in energy beside many of their compounds, so one that has been made can seem unstable, most of all where that element is among its competing phases.", "r²SCAN can give a metal moments that are too large, or that the real one lacks, and can choose the wrong order."], "caution": "Some of these results are doubtful; see the notes after them.", "values": {"sites": {"Ti": {"Vzz_1e21_V_per_m2": -1.84, "asymmetry": 0.0, "Vzz_axis": "along c", "isotope": "49Ti", "quadrupole_coupling_size_MHz": 11.0, "highest_NQR_line_MHz": 2.35}, "Fe1": {"Vzz_1e21_V_per_m2": 4.48, "asymmetry": 0.87}, "Fe2": {"Vzz_1e21_V_per_m2": 1.95, "asymmetry": 0.38}, "Fe3": {"Vzz_1e21_V_per_m2": -6.07, "asymmetry": 0.56}}}, "structure": {"cell": {"a": 8.321, "c": 4.727}, "sites": [["Ti", "2a", 0, 0, 0], ["Fe", "8f", 0.25, 0.25, 0.25], ["Fe", "8i", 0.3557, 0, 0], ["Fe", "8j", 0.2868, 0.5, 0]], "relaxed_in": "r²SCAN", "starting_structure": "a guess, made by putting other elements into a structure that a learned potential had relaxed, and scaling its cell"}, "ground_state": {"method": "r²SCAN", "program": "dft", "energy_above_hull_meV_per_atom": 111, "magnetic_order": "ferrimagnetic"}, "notes_on_the_results": {"notes": ["At Fe1, Fe2 and Fe3, a coarser mesh of k-points may change the gradient by up to a quarter, or by 0.04 × 10²¹ V/m² where it is small.", "Where the asymmetry is near 1, Vzz's sign and axis say little."]}, "run_times": {"this_property": ["r²SCAN single point with electric field gradients, 2 runs (13 atoms, spin-polarised): 24 s (648 k-points) and 29 s (1,215 k-points) on 16 vCPUs (AMD EPYC)."]}}